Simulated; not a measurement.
{"formula": "RbPb2NpCl8", "space_group": "Pmmm", "property": "band gap", "method": {"name": "HSE06, without phonons or spin–orbit coupling", "program": "dft", "known_error": "We have no test on such magnets, and in our tests on four magnetic dioxides of actinides HSE06 missed the measured gap by 0.3 eV on average."}, "notes": ["The least direct gap is taken within one spin.", "Spin–orbit coupling, which is left out, splits a partly filled f shell, and may change this gap markedly.", "Coordinates of k are in the reciprocal axes of the conventional cell.", "The remaining notes are on the crystal's structure and ground state.", "A partly filled 5f shell has several states in r²SCAN, and a calculation can end in one that is up to 0.1 eV per atom above the lowest, with another gap and another ranking of the magnetic orders.", "The ground state's moments on neptunium are the spins alone, without the orbital moments that spin–orbit coupling brings. The real moments on neptunium, and their order, may be quite different, or they may vanish.", "r²SCAN puts the filled 5f levels of neptunium too high and the empty ones too low, so the real gap may be much wider than r²SCAN's, as it was by 1.5 to 2 eV in our tests of three dioxides.", "r²SCAN+rVV10 can choose the wrong magnetic order, or give one to a crystal that really has none."], "caution": "The crystal's structure or ground state is in some doubt; see the notes after the results.", "structure": {"cell": {"a": 4.982, "b": 7.111, "c": 9.724}, "sites": [["Rb", "1a", 0, 0, 0], ["Pb", "2t", 0.5, 0.5, 0.2396], ["Np", "1c", 0, 0, 0.5], ["Cl", "2o", 0.5, 0.2699, 0], ["Cl", "2p", 0.5, 0.2231, 0.5], ["Cl", "4u", 0, 0.2558, 0.2757]], "relaxed_in": "r²SCAN+rVV10", "starting_structure": "a calculated one from the Alexandria database"}, "values": {"band_gap_eV": 3.16, "gap_type": "indirect", "valence_top_at": "zone-boundary point k = (0, 0, 0.5)", "conduction_bottom_at": "zone-boundary point k = (0, 0.5, 0)", "least_direct_gap_eV": 3.21, "least_direct_gap_at": "zone-boundary point k = (0, 0.5, 0)", "band_gap_with_spin_orbit_eV": null}, "ground_state": {"method": "r²SCAN+rVV10", "program": "dft", "energy_above_hull_meV_per_atom": 54, "band_gap_eV": 1.93, "band_gap_with_spin_orbit_eV": 1.14, "magnetic_order": "ferromagnetic", "kind_of_order_is_decided_in_this_method": false}, "notes_on_the_results": {"notes": ["Both edges belong to the majority spin.", "HSE06 with spin–orbit coupling isn't set up here for magnets. The change that the coupling makes in r²SCAN+rVV10 would leave a gap of 2.37 eV, but what it does to this partly filled shell there needn't hold in HSE06.", "The remaining notes are on the crystal's structure and ground state.", "The crystal's relaxation moved far from the starting structure.", "The crystal's relaxation began in space group P2/m with 12 atoms in the primitive cell, and ended within 0.03 Å of the higher symmetry of space group Pmmm.", "The magnetic order is undecided, since the lowest states are too close to rank with confidence.", "A run with spin–orbit coupling can settle in several states, so it was started both afresh and from the saved density of a run without the coupling. The start from the density gives the values with the coupling, since it ended 47 meV per Np atom below the fresh start, which had a gap of 1.20 eV. These starts can't rule out a still lower state. Each run that read the density was on the DFT code, and its time includes a repeat of the run that saved it."]}, "run_times": {"this_property": ["HSE06 single point with band energies, 2 runs (12 atoms, 24 k-points, bands at 6 k-points, spin-polarised): 3.8 to 6.3 min each on 16 vCPUs (Intel Xeon).", "PBEsol+U single point, 2 runs (12 atoms, 12 k-points, spin-polarised): 21 to 23 s each on 4 vCPUs (Intel Xeon).", "PBEsol+U search for the lowest filling of the orbitals (12 atoms, 12 k-points, spin-polarised, light settings): 4.2 min on 4 vCPUs (Intel Xeon).", "Together these used 3.0 vCPU-hours."]}}